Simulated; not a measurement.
{"material": "amorphous Y₀.₇La₀.₃O₀.₉₁N₀.₃₉ on GaN", "family": "amorphous insulators on GaN and silicon carbide", "design": {"channel": "GaN", "host": "Y", "guest": "La", "share": 0.3, "nitrogen": 0.3}, "what": "one periodic stack of amorphous Y₀.₇La₀.₃O₀.₉₁N₀.₃₉ and GaN(0001), with two interfaces", "formula": "Ga120La13Y30H18N139O45", "method": "Quenched from the melt with the learned potential PET-MAD, and partly relaxed in r²SCAN with the channel's inner planes held. The barriers use this stack's line-up, HSE06 edges for the channel, and dielectric-dependent PBE0 edges for the vibrating glass. The channel is two mirrored halves, whose backs are capped with hydrogen and face each other across a gap.", "check_against_measurements": {"summary": "Barriers for holes were compared with 18 photoemission values from three groups, mostly of simple oxides on GaN. A change of insulator within one group's values was 0.63 eV off, against 1.03 eV for predicting no change, but among the metal oxides alone it was hardly better than predicting no change. Barriers for electrons failed the same check (1.6 eV off, no better than no change), and oxynitrides, the interface's own dipole and the other properties are unchecked.", "properties": {"barrier for holes": {"bar": "missed, with an error in a change of 0.63 eV, where 0.5 was allowed and predicting no change gives 1.03", "least_change_taken_as_resolved": "0.65 eV"}}, "failed": {"barrier for electrons": "an error in a change of 1.63 eV, against a bar of 0.50 and 1.60 for predicting no change"}}, "known_limit": "Against 12 measured cases on GaN and SiC, ten of this method's conduction edges were within about 0.8 eV, as often high as low. MgO's was about 3 eV too low, and that of an oxide of Al and Ti 1.5 eV too high. So a change in the barrier for electrons between insulators was no better than predicting none.", "caveats": ["By our own rule, a cell is partly crystallised if its cations' strongest Bragg peak is over half a perfect crystal's. Glassy ones have 0.15 to 0.4 of it, and some lie between.", "The hybrid's gaps of these glasses can miss those of real films by about 2 eV either way. Silica's is 9.9 eV against a measured 8.9 (Afanas'ev and Stesmans, 2000), and MgO's barriers on GaN are 2.3 eV for holes and 0.1 for electrons, against a measured 1.2 and 2.8 (Supardan and colleagues, 2019)."], "quench_ps": 13.8, "partly_crystallised": false, "strongest_bragg_peak_of_the_cations": 0.265, "barriers_ev": {"electrons": 0.266, "holes": -0.056}, "r2scan_gap_at_one_k_point_ev": 0.05, "largest_force_left_ev_angstrom": 0.12, "structure_from_learned_potential": {"lattice_angstrom": [[9.567, 5.524, 0.0], [-9.567, 5.524, 0.0], [0.0, 0.0, 48.709]], "sites_fractional": [["Ga", 0.0082, 0.5094, 0.5757], ["Ga", 0.1551, 0.8303, 0.5761], ["Ga", 0.999, 0.9937, 0.5763], ["Ga", 0.159, 0.3308, 0.5673], ["Ga", 0.3437, 0.662, 0.5766], ["Ga", 0.3437, 0.194, 0.5756], ["Ga", 0.4841, 0.4831, 0.5785], ["Ga", 0.6646, 0.8466, 0.5762], ["Ga", 0.4758, 0.9897, 0.5784], ["Ga", 0.6732, 0.3309, 0.5759], ["Ga", 0.8135, 0.6597, 0.5782], ["Ga", 0.8288, 0.1659, 0.5757], ["N", 0.1767, 0.6734, 0.5634], ["N", 0.3196, 0.0084, 0.5639], ["N", 0.1629, 0.1647, 0.5627], ["N", 0.3296, 0.4928, 0.5611], ["N", 0.496, 0.8365, 0.5626], ["N", 0.5144, 0.341, 0.5609], ["N", 0.6495, 0.665, 0.5652], ["N", 0.8378, 0.0037, 0.5629], ["N", 0.6565, 0.1563, 0.5641], ["N", 0.8362, 0.5042, 0.5642], ["N", 0.9852, 0.8233, 0.5631], ["N", 0.9937, 0.3351, 0.5621], ["Ga", 0.1689, 0.6682, 0.523], ["Ga", 0.332, 0.001, 0.5233], ["Ga", 0.1664, 0.1639, 0.5217], ["Ga", 0.3357, 0.5017, 0.5212], ["Ga", 0.4997, 0.8344, 0.5228], ["Ga", 0.5022, 0.3347, 0.5218], ["Ga", 0.6642, 0.6663, 0.5238], ["Ga", 0.8339, 0.0002, 0.5227], ["Ga", 0.6641, 0.1646, 0.5233], ["Ga", 0.8334, 0.5012, 0.5232], ["Ga", 0.9977, 0.8313, 0.5229], ["Ga", 0.9971, 0.3335, 0.5214], ["N", 0.0, 0.5, 0.5096], ["N", 0.1667, 0.8333, 0.5096], ["N", 0.0, 0.0, 0.5096], ["N", 0.1667, 0.3333, 0.5096], ["N", 0.3333, 0.6667, 0.5096], ["N", 0.3333, 0.1667, 0.5096], ["N", 0.5, 0.5, 0.5096], ["N", 0.6667, 0.8333, 0.5096], ["N", 0.5, 0.0, 0.5096], ["N", 0.6667, 0.3333, 0.5096], ["N", 0.8333, 0.6667, 0.5096], ["N", 0.8333, 0.1667, 0.5096], ["Ga", 0.0, 0.5, 0.4694], ["Ga", 0.1667, 0.8333, 0.4694], ["Ga", 0.0, 0.0, 0.4694], ["Ga", 0.1667, 0.3333, 0.4694], ["Ga", 0.3333, 0.6667, 0.4694], ["Ga", 0.3333, 0.1667, 0.4694], ["Ga", 0.5, 0.5, 0.4694], ["Ga", 0.6667, 0.8333, 0.4694], ["Ga", 0.5, 0.0, 0.4694], ["Ga", 0.6667, 0.3333, 0.4694], ["Ga", 0.8333, 0.6667, 0.4694], ["Ga", 0.8333, 0.1667, 0.4694], ["N", 0.1667, 0.6667, 0.4562], ["N", 0.3333, 1.0, 0.4562], ["N", 0.1667, 0.1667, 0.4562], ["N", 0.3333, 0.5, 0.4562], ["N", 0.5, 0.8333, 0.4562], ["N", 0.5, 0.3333, 0.4562], ["N", 0.6667, 0.6667, 0.4562], ["N", 0.8333, 1.0, 0.4562], ["N", 0.6667, 0.1667, 0.4562], ["N", 0.8333, 0.5, 0.4562], ["N", 0.0, 0.8333, 0.4562], ["N", 1.0, 0.3333, 0.4562], ["Ga", 0.1667, 0.6667, 0.4161], ["Ga", 0.3333, 1.0, 0.4161], ["Ga", 0.1667, 0.1667, 0.4161], ["Ga", 0.3333, 0.5, 0.4161], ["Ga", 0.5, 0.8333, 0.4161], ["Ga", 0.5, 0.3333, 0.4161], ["Ga", 0.6667, 0.6667, 0.4161], ["Ga", 0.8333, 1.0, 0.4161], ["Ga", 0.6667, 0.1667, 0.4161], ["Ga", 0.8333, 0.5, 0.4161], ["Ga", 0.0, 0.8333, 0.4161], ["Ga", 1.0, 0.3333, 0.4161], ["N", 0.0, 0.5, 0.4029], ["N", 0.1667, 0.8333, 0.4029], ["N", 0.0, 0.0, 0.4029], ["N", 0.1667, 0.3333, 0.4029], ["N", 0.3333, 0.6667, 0.4029], ["N", 0.3333, 0.1667, 0.4029], ["N", 0.5, 0.5, 0.4029], ["N", 0.6667, 0.8333, 0.4029], ["N", 0.5, 0.0, 0.4029], ["N", 0.6667, 0.3333, 0.4029], ["N", 0.8333, 0.6667, 0.4029], ["N", 0.8333, 0.1667, 0.4029], ["Ga", 0.0, 0.5, 0.3627], ["Ga", 0.1667, 0.8333, 0.3627], ["Ga", 0.0, 0.0, 0.3627], ["Ga", 0.1667, 0.3333, 0.3627], ["Ga", 0.3333, 0.6667, 0.3627], ["Ga", 0.3333, 0.1667, 0.3627], ["Ga", 0.5, 0.5, 0.3627], ["Ga", 0.6667, 0.8333, 0.3627], ["Ga", 0.5, 0.0, 0.3627], ["Ga", 0.6667, 0.3333, 0.3627], ["Ga", 0.8333, 0.6667, 0.3627], ["Ga", 0.8333, 0.1667, 0.3627], ["N", 0.1667, 0.6667, 0.3496], ["N", 0.3333, 1.0, 0.3496], ["N", 0.1667, 0.1667, 0.3496], ["N", 0.3333, 0.5, 0.3496], ["N", 0.5, 0.8333, 0.3496], ["N", 0.5, 0.3333, 0.3496], ["N", 0.6667, 0.6667, 0.3496], ["N", 0.8333, 1.0, 0.3496], ["N", 0.6667, 0.1667, 0.3496], ["N", 0.8333, 0.5, 0.3496], ["N", 0.0, 0.8333, 0.3496], ["N", 1.0, 0.3333, 0.3496], ["H", 0.3333, 1.0, 0.3287], ["H", 0.1667, 0.1667, 0.3287], ["H", 0.3333, 0.5, 0.3287], ["H", 0.5, 0.8333, 0.3287], ["H", 0.6667, 0.6667, 0.3287], ["H", 0.6667, 0.1667, 0.3287], ["H", 0.8333, 0.5, 0.3287], ["H", 0.0, 0.8333, 0.3287], ["H", 1.0, 0.3333, 0.3287], ["Ga", 0.0053, 0.5023, 0.0077], ["Ga", 0.1716, 0.8349, 0.9997], ["Ga", 0.0102, 0.9986, 0.9971], ["Ga", 0.1636, 0.3223, 0.0004], ["Ga", 0.3337, 0.6596, 0.999], ["Ga", 0.3481, 0.1694, 0.999], ["Ga", 0.5029, 0.5018, 0.009], ["Ga", 0.6709, 0.8399, 0.9959], ["Ga", 0.4978, 0.9907, 0.0001], ["Ga", 0.6739, 0.3328, 0.0073], ["Ga", 0.8329, 0.665, 0.9973], ["Ga", 0.8338, 0.1831, 0.996], ["N", 0.1719, 0.6688, 0.0139], ["N", 0.337, 0.0007, 0.0131], ["N", 0.1762, 0.1622, 0.0123], ["N", 0.3301, 0.4914, 0.0139], ["N", 0.5009, 0.8274, 0.0128], ["N", 0.5078, 0.336, 0.0146], ["N", 0.6714, 0.6708, 0.0125], ["N", 0.8428, 0.0108, 0.0094], ["N", 0.6635, 0.161, 0.0139], ["N", 0.8372, 0.5027, 0.0139], ["N", 0.9998, 0.8294, 0.0119], ["N", 0.0028, 0.3339, 0.0138], ["Ga", 0.1696, 0.6694, 0.0544], ["Ga", 0.334, 0.0001, 0.0533], ["Ga", 0.1673, 0.1648, 0.0529], ["Ga", 0.3305, 0.4993, 0.0545], ["Ga", 0.5009, 0.8325, 0.0528], ["Ga", 0.4988, 0.3313, 0.0556], ["Ga", 0.6702, 0.671, 0.0537], ["Ga", 0.8351, 0.0016, 0.0513], ["Ga", 0.6664, 0.1632, 0.0543], ["Ga", 0.834, 0.5025, 0.0552], ["Ga", 0.0005, 0.8339, 0.0525], ["Ga", 0.9996, 0.3308, 0.0543], ["N", 0.0, 0.5, 0.0665], ["N", 0.1667, 0.8333, 0.0665], ["N", 0.0, 0.0, 0.0665], ["N", 0.1667, 0.3333, 0.0665], ["N", 0.3333, 0.6667, 0.0665], ["N", 0.3333, 0.1667, 0.0665], ["N", 0.5, 0.5, 0.0665], ["N", 0.6667, 0.8333, 0.0665], ["N", 0.5, 0.0, 0.0665], ["N", 0.6667, 0.3333, 0.0665], ["N", 0.8333, 0.6667, 0.0665], ["N", 0.8333, 0.1667, 0.0665], ["Ga", 0.0, 0.5, 0.1066], ["Ga", 0.1667, 0.8333, 0.1066], ["Ga", 0.0, 0.0, 0.1066], ["Ga", 0.1667, 0.3333, 0.1066], ["Ga", 0.3333, 0.6667, 0.1066], ["Ga", 0.3333, 0.1667, 0.1066], ["Ga", 0.5, 0.5, 0.1066], ["Ga", 0.6667, 0.8333, 0.1066], ["Ga", 0.5, 0.0, 0.1066], ["Ga", 0.6667, 0.3333, 0.1066], ["Ga", 0.8333, 0.6667, 0.1066], ["Ga", 0.8333, 0.1667, 0.1066], ["N", 0.1667, 0.6667, 0.1198], ["N", 0.3333, 1.0, 0.1198], ["N", 0.1667, 0.1667, 0.1198], ["N", 0.3333, 0.5, 0.1198], ["N", 0.5, 0.8333, 0.1198], ["N", 0.5, 0.3333, 0.1198], ["N", 0.6667, 0.6667, 0.1198], ["N", 0.8333, 1.0, 0.1198], ["N", 0.6667, 0.1667, 0.1198], ["N", 0.8333, 0.5, 0.1198], ["N", 0.0, 0.8333, 0.1198], ["N", 1.0, 0.3333, 0.1198], ["Ga", 0.1667, 0.6667, 0.16], ["Ga", 0.3333, 1.0, 0.16], ["Ga", 0.1667, 0.1667, 0.16], ["Ga", 0.3333, 0.5, 0.16], ["Ga", 0.5, 0.8333, 0.16], ["Ga", 0.5, 0.3333, 0.16], ["Ga", 0.6667, 0.6667, 0.16], ["Ga", 0.8333, 1.0, 0.16], ["Ga", 0.6667, 0.1667, 0.16], ["Ga", 0.8333, 0.5, 0.16], ["Ga", 0.0, 0.8333, 0.16], ["Ga", 1.0, 0.3333, 0.16], ["N", 0.0, 0.5, 0.1731], ["N", 0.1667, 0.8333, 0.1731], ["N", 0.0, 0.0, 0.1731], ["N", 0.1667, 0.3333, 0.1731], ["N", 0.3333, 0.6667, 0.1731], ["N", 0.3333, 0.1667, 0.1731], ["N", 0.5, 0.5, 0.1731], ["N", 0.6667, 0.8333, 0.1731], ["N", 0.5, 0.0, 0.1731], ["N", 0.6667, 0.3333, 0.1731], ["N", 0.8333, 0.6667, 0.1731], ["N", 0.8333, 0.1667, 0.1731], ["Ga", 0.0, 0.5, 0.2133], ["Ga", 0.1667, 0.8333, 0.2133], ["Ga", 0.0, 0.0, 0.2133], ["Ga", 0.1667, 0.3333, 0.2133], ["Ga", 0.3333, 0.6667, 0.2133], ["Ga", 0.3333, 0.1667, 0.2133], ["Ga", 0.5, 0.5, 0.2133], ["Ga", 0.6667, 0.8333, 0.2133], ["Ga", 0.5, 0.0, 0.2133], ["Ga", 0.6667, 0.3333, 0.2133], ["Ga", 0.8333, 0.6667, 0.2133], ["Ga", 0.8333, 0.1667, 0.2133], ["N", 0.1667, 0.6667, 0.2264], ["N", 0.3333, 1.0, 0.2264], ["N", 0.1667, 0.1667, 0.2264], ["N", 0.3333, 0.5, 0.2264], ["N", 0.5, 0.8333, 0.2264], ["N", 0.5, 0.3333, 0.2264], ["N", 0.6667, 0.6667, 0.2264], ["N", 0.8333, 1.0, 0.2264], ["N", 0.6667, 0.1667, 0.2264], ["N", 0.8333, 0.5, 0.2264], ["N", 0.0, 0.8333, 0.2264], ["N", 1.0, 0.3333, 0.2264], ["H", 0.3333, 1.0, 0.2474], ["H", 0.1667, 0.1667, 0.2474], ["H", 0.3333, 0.5, 0.2474], ["H", 0.5, 0.8333, 0.2474], ["H", 0.6667, 0.6667, 0.2474], ["H", 0.6667, 0.1667, 0.2474], ["H", 0.8333, 0.5, 0.2474], ["H", 0.0, 0.8333, 0.2474], ["H", 1.0, 0.3333, 0.2474], ["O", 0.4811, 0.2964, 0.7777], ["Y", 0.042, 0.4912, 0.8204], ["Y", 0.5999, 0.0492, 0.6388], ["O", 0.9903, 0.5045, 0.776], ["Y", 0.594, 0.7113, 0.7594], ["O", 0.7373, 0.8825, 0.7895], ["Y", 0.952, 0.3082, 0.7552], ["O", 0.4981, 0.1097, 0.7213], ["O", 0.5219, 0.1959, 0.6602], ["O", 0.995, 0.7943, 0.8921], ["O", 0.6875, 0.5705, 0.7996], ["Y", 0.0526, 0.2338, 0.6973], ["O", 0.5875, 0.5221, 0.7371], ["N", 0.8167, 0.238, 0.9592], ["Y", 0.0068, 0.7771, 0.9376], ["Y", 0.0792, 0.1841, 0.8192], ["O", 0.2783, 0.8982, 0.8547], ["Y", 0.4992, 0.3665, 0.8202], ["Y", 0.2367, 0.1924, 0.9377], ["Y", 0.5882, 0.7263, 0.6379], ["N", 0.1414, 0.4316, 0.7225], ["O", 0.99, 0.9295, 0.8291], ["La", 0.9924, 0.9949, 0.7513], ["O", 0.1088, 0.7971, 0.6139], ["O", 0.1013, 0.2348, 0.6532], ["O", 0.7498, 0.638, 0.6163], ["La", 0.2582, 0.9817, 0.71], ["N", 0.8869, 0.0355, 0.8948], ["N", 0.9132, 0.2499, 0.8249], ["La", 0.8592, 0.0458, 0.9424], ["N", 0.2939, 0.3018, 0.8423], ["La", 0.2285, 0.712, 0.7636], ["Y", 0.0301, 0.5455, 0.7005], ["La", 0.7361, 0.449, 0.7651], ["O", 0.3939, 0.6463, 0.7809], ["O", 0.1854, 0.8279, 0.9625], ["Y", 0.3452, 0.8021, 0.9375], ["N", 0.1712, 0.1443, 0.7198], ["Y", 0.6758, 0.252, 0.6959], ["Y", 0.1912, 0.9379, 0.8133], ["O", 0.523, 0.7821, 0.7245], ["Y", 0.6007, 0.1865, 0.9436], ["O", 0.1727, 0.558, 0.6653], ["O", 0.2232, 0.5828, 0.8517], ["La", 0.2997, 0.3378, 0.7491], ["O", 0.4943, 0.99, 0.9619], ["O", 0.9313, 0.5062, 0.855], ["Y", 0.9012, 0.0576, 0.6379], ["La", 0.5184, 0.6211, 0.9414], ["La", 0.6434, 0.8934, 0.882], ["O", 0.7039, 0.3313, 0.6141], ["N", 0.0906, 0.2174, 0.7748], ["Y", 0.2455, 0.7156, 0.6306], ["N", 0.4522, 0.7151, 0.9069], ["N", 0.7895, 0.1575, 0.6725], ["O", 0.4786, 0.9501, 0.7924], ["Y", 0.469, 0.0992, 0.7657], ["O", 0.1204, 0.274, 0.9637], ["O", 0.13, 0.6581, 0.9171], ["Y", 0.0462, 0.9922, 0.8761], ["O", 0.8257, 0.6365, 0.9603], ["O", 0.2137, 0.7363, 0.714], ["N", 0.49, 0.5379, 0.668], ["O", 0.4115, 0.2148, 0.962], ["Y", 0.363, 0.6566, 0.6951], ["O", 0.5129, 0.8416, 0.6664], ["Y", 0.7125, 0.9379, 0.7007], ["O", 0.8486, 0.1906, 0.6137], ["N", 0.6714, 0.8363, 0.9576], ["O", 0.5816, 0.1341, 0.9008], ["Y", 0.8907, 0.374, 0.6382], ["La", 0.1232, 0.4485, 0.9368], ["Y", 0.6868, 0.6156, 0.698], ["O", 0.7968, 0.8446, 0.6651], ["O", 0.7862, 0.8076, 0.7254], ["La", 0.7757, 0.2618, 0.8633], ["O", 0.589, 0.2819, 0.8476], ["La", 0.3624, 0.512, 0.8728], ["O", 0.1411, 0.8942, 0.6667], ["Y", 0.4066, 0.1085, 0.8706], ["O", 0.2461, 0.0943, 0.9], ["N", 0.3115, 0.6181, 0.9615], ["Y", 0.9354, 0.755, 0.6437], ["Y", 0.5991, 0.4094, 0.64], ["O", 0.0171, 0.983, 0.6148], ["O", 0.7147, 0.2219, 0.7729], ["N", 0.2774, 0.1614, 0.8351], ["Y", 0.7594, 0.7598, 0.8227], ["O", 0.8786, 0.1076, 0.7275], ["N", 0.4054, 0.9561, 0.6158], ["Y", 0.715, 0.0701, 0.8032], ["O", 0.1753, 0.7285, 0.8095], ["O", 0.6868, 0.9155, 0.6134], ["La", 0.4121, 0.7794, 0.8257], ["O", 0.0375, 0.9889, 0.9579], ["Y", 0.109, 0.6933, 0.874], ["La", 0.267, 0.0498, 0.6327], ["O", 0.621, 0.0171, 0.8446], ["N", 0.5749, 0.7039, 0.8491], ["O", 0.2874, 0.3956, 0.9177], ["N", 0.2209, 0.945, 0.7637], ["O", 0.0509, 0.5186, 0.6128], ["N", 0.3888, 0.3234, 0.6105], ["Y", 0.2899, 0.4244, 0.6388], ["N", 0.8147, 0.5217, 0.67], ["O", 0.8396, 0.403, 0.725], ["N", 0.3764, 0.6289, 0.6141]]}, "structure_after_r2scan": {"lattice_angstrom": [[9.567, 5.524, 0.0], [-9.567, 5.524, 0.0], [0.0, 0.0, 48.709]], "sites_fractional": [["Ga", 0.0063, 0.5084, 0.5758], ["Ga", 0.1544, 0.8296, 0.5761], ["Ga", 0.9997, 0.9946, 0.5764], ["Ga", 0.1602, 0.3318, 0.573], ["Ga", 0.3439, 0.6607, 0.5769], ["Ga", 0.3426, 0.1939, 0.5757], ["Ga", 0.4842, 0.4829, 0.5779], ["Ga", 0.6647, 0.8468, 0.5764], ["Ga", 0.4756, 0.9894, 0.5787], ["Ga", 0.6724, 0.3312, 0.5759], ["Ga", 0.8134, 0.6599, 0.5782], ["Ga", 0.8294, 0.1672, 0.5759], ["N", 0.1761, 0.6727, 0.5635], ["N", 0.3196, 0.0079, 0.564], ["N", 0.1628, 0.1652, 0.5628], ["N", 0.3295, 0.4922, 0.5611], ["N", 0.496, 0.8363, 0.5628], ["N", 0.5137, 0.3402, 0.5608], ["N", 0.6504, 0.6659, 0.5649], ["N", 0.8376, 0.0041, 0.5631], ["N", 0.6565, 0.1566, 0.564], ["N", 0.8353, 0.5045, 0.5639], ["N", 0.985, 0.8236, 0.563], ["N", 0.9946, 0.3356, 0.5624], ["Ga", 0.1689, 0.6679, 0.5232], ["Ga", 0.3318, 0.0014, 0.5235], ["Ga", 0.1661, 0.1657, 0.5224], ["Ga", 0.3339, 0.5, 0.5218], ["Ga", 0.4995, 0.8341, 0.5231], ["Ga", 0.5022, 0.3346, 0.5218], ["Ga", 0.6639, 0.6663, 0.5239], ["Ga", 0.8341, 0.0005, 0.5229], ["Ga", 0.6643, 0.1646, 0.5235], ["Ga", 0.8335, 0.5012, 0.5233], ["Ga", 0.9975, 0.8315, 0.523], ["Ga", 0.999, 0.3337, 0.5222], ["N", 0.0, 0.5, 0.5096], ["N", 0.1667, 0.8333, 0.5096], ["N", 0.0, 0.0, 0.5096], ["N", 0.1667, 0.3333, 0.5096], ["N", 0.3333, 0.6667, 0.5096], ["N", 0.3333, 0.1667, 0.5096], ["N", 0.5, 0.5, 0.5096], ["N", 0.6667, 0.8333, 0.5096], ["N", 0.5, 0.0, 0.5096], ["N", 0.6667, 0.3333, 0.5096], ["N", 0.8333, 0.6667, 0.5096], ["N", 0.8333, 0.1667, 0.5096], ["Ga", 0.0, 0.5, 0.4694], ["Ga", 0.1667, 0.8333, 0.4694], ["Ga", 0.0, 0.0, 0.4694], ["Ga", 0.1667, 0.3333, 0.4694], ["Ga", 0.3333, 0.6667, 0.4694], ["Ga", 0.3333, 0.1667, 0.4694], ["Ga", 0.5, 0.5, 0.4694], ["Ga", 0.6667, 0.8333, 0.4694], ["Ga", 0.5, 0.0, 0.4694], ["Ga", 0.6667, 0.3333, 0.4694], ["Ga", 0.8333, 0.6667, 0.4694], ["Ga", 0.8333, 0.1667, 0.4694], ["N", 0.1667, 0.6667, 0.4562], ["N", 0.3333, 1.0, 0.4562], ["N", 0.1667, 0.1667, 0.4562], ["N", 0.3333, 0.5, 0.4562], ["N", 0.5, 0.8333, 0.4562], ["N", 0.5, 0.3333, 0.4562], ["N", 0.6667, 0.6667, 0.4562], ["N", 0.8333, 1.0, 0.4562], ["N", 0.6667, 0.1667, 0.4562], ["N", 0.8333, 0.5, 0.4562], ["N", 0.0, 0.8333, 0.4562], ["N", 1.0, 0.3333, 0.4562], ["Ga", 0.1667, 0.6667, 0.4161], ["Ga", 0.3333, 1.0, 0.4161], ["Ga", 0.1667, 0.1667, 0.4161], ["Ga", 0.3333, 0.5, 0.4161], ["Ga", 0.5, 0.8333, 0.4161], ["Ga", 0.5, 0.3333, 0.4161], ["Ga", 0.6667, 0.6667, 0.4161], ["Ga", 0.8333, 1.0, 0.4161], ["Ga", 0.6667, 0.1667, 0.4161], ["Ga", 0.8333, 0.5, 0.4161], ["Ga", 0.0, 0.8333, 0.4161], ["Ga", 1.0, 0.3333, 0.4161], ["N", 0.0, 0.5, 0.4029], ["N", 0.1667, 0.8333, 0.4029], ["N", 0.0, 0.0, 0.4029], ["N", 0.1667, 0.3333, 0.4029], ["N", 0.3333, 0.6667, 0.4029], ["N", 0.3333, 0.1667, 0.4029], ["N", 0.5, 0.5, 0.4029], ["N", 0.6667, 0.8333, 0.4029], ["N", 0.5, 0.0, 0.4029], ["N", 0.6667, 0.3333, 0.4029], ["N", 0.8333, 0.6667, 0.4029], ["N", 0.8333, 0.1667, 0.4029], ["Ga", 0.0, 0.5, 0.3627], ["Ga", 0.1667, 0.8333, 0.3627], ["Ga", 0.0, 0.0, 0.3627], ["Ga", 0.1667, 0.3333, 0.3627], ["Ga", 0.3333, 0.6667, 0.3627], ["Ga", 0.3333, 0.1667, 0.3627], ["Ga", 0.5, 0.5, 0.3627], ["Ga", 0.6667, 0.8333, 0.3627], ["Ga", 0.5, 0.0, 0.3627], ["Ga", 0.6667, 0.3333, 0.3627], ["Ga", 0.8333, 0.6667, 0.3627], ["Ga", 0.8333, 0.1667, 0.3627], ["N", 0.1667, 0.6667, 0.3496], ["N", 0.3333, 1.0, 0.3496], ["N", 0.1667, 0.1667, 0.3496], ["N", 0.3333, 0.5, 0.3496], ["N", 0.5, 0.8333, 0.3496], ["N", 0.5, 0.3333, 0.3496], ["N", 0.6667, 0.6667, 0.3496], ["N", 0.8333, 1.0, 0.3496], ["N", 0.6667, 0.1667, 0.3496], ["N", 0.8333, 0.5, 0.3496], ["N", 0.0, 0.8333, 0.3496], ["N", 1.0, 0.3333, 0.3496], ["H", 0.3333, 1.0, 0.3287], ["H", 0.1667, 0.1667, 0.3287], ["H", 0.3333, 0.5, 0.3287], ["H", 0.5, 0.8333, 0.3287], ["H", 0.6667, 0.6667, 0.3287], ["H", 0.6667, 0.1667, 0.3287], ["H", 0.8333, 0.5, 0.3287], ["H", 0.0, 0.8333, 0.3287], ["H", 1.0, 0.3333, 0.3287], ["Ga", 0.0034, 0.5025, 0.0074], ["Ga", 0.1725, 0.8347, 0.9995], ["Ga", 0.0109, 0.9991, 0.9974], ["Ga", 0.1665, 0.3247, 0.0007], ["Ga", 0.3347, 0.6586, 0.9989], ["Ga", 0.3486, 0.1694, 0.9994], ["Ga", 0.5058, 0.4978, 0.0026], ["Ga", 0.6706, 0.8366, 0.9959], ["Ga", 0.5005, 0.9934, 0.9998], ["Ga", 0.6714, 0.3379, 0.0007], ["Ga", 0.8345, 0.6654, 0.9975], ["Ga", 0.8333, 0.1835, 0.9958], ["N", 0.172, 0.6682, 0.0137], ["N", 0.3377, 0.9996, 0.0131], ["N", 0.1755, 0.1623, 0.0126], ["N", 0.3334, 0.4924, 0.0136], ["N", 0.5016, 0.8284, 0.0126], ["N", 0.5048, 0.3332, 0.0152], ["N", 0.6727, 0.6705, 0.0125], ["N", 0.8429, 0.0103, 0.0093], ["N", 0.6648, 0.165, 0.0132], ["N", 0.8366, 0.5028, 0.014], ["N", 0.0023, 0.8312, 0.0121], ["N", 0.0035, 0.335, 0.0135], ["Ga", 0.1695, 0.6692, 0.0539], ["Ga", 0.3344, 0.0005, 0.053], ["Ga", 0.1678, 0.1649, 0.0527], ["Ga", 0.3332, 0.4992, 0.0535], ["Ga", 0.501, 0.8329, 0.0525], ["Ga", 0.4996, 0.3326, 0.0544], ["Ga", 0.6681, 0.6685, 0.0528], ["Ga", 0.8347, 0.0015, 0.0509], ["Ga", 0.6662, 0.1658, 0.053], ["Ga", 0.8317, 0.5008, 0.0542], ["Ga", 0.0, 0.8333, 0.0523], ["Ga", 0.9997, 0.3311, 0.0539], ["N", 0.0, 0.5, 0.0665], ["N", 0.1667, 0.8333, 0.0665], ["N", 0.0, 0.0, 0.0665], ["N", 0.1667, 0.3333, 0.0665], ["N", 0.3333, 0.6667, 0.0665], ["N", 0.3333, 0.1667, 0.0665], ["N", 0.5, 0.5, 0.0665], ["N", 0.6667, 0.8333, 0.0665], ["N", 0.5, 0.0, 0.0665], ["N", 0.6667, 0.3333, 0.0665], ["N", 0.8333, 0.6667, 0.0665], ["N", 0.8333, 0.1667, 0.0665], ["Ga", 0.0, 0.5, 0.1066], ["Ga", 0.1667, 0.8333, 0.1066], ["Ga", 0.0, 0.0, 0.1066], ["Ga", 0.1667, 0.3333, 0.1066], ["Ga", 0.3333, 0.6667, 0.1066], ["Ga", 0.3333, 0.1667, 0.1066], ["Ga", 0.5, 0.5, 0.1066], ["Ga", 0.6667, 0.8333, 0.1066], ["Ga", 0.5, 0.0, 0.1066], ["Ga", 0.6667, 0.3333, 0.1066], ["Ga", 0.8333, 0.6667, 0.1066], ["Ga", 0.8333, 0.1667, 0.1066], ["N", 0.1667, 0.6667, 0.1198], ["N", 0.3333, 1.0, 0.1198], ["N", 0.1667, 0.1667, 0.1198], ["N", 0.3333, 0.5, 0.1198], ["N", 0.5, 0.8333, 0.1198], ["N", 0.5, 0.3333, 0.1198], ["N", 0.6667, 0.6667, 0.1198], ["N", 0.8333, 1.0, 0.1198], ["N", 0.6667, 0.1667, 0.1198], ["N", 0.8333, 0.5, 0.1198], ["N", 0.0, 0.8333, 0.1198], ["N", 1.0, 0.3333, 0.1198], ["Ga", 0.1667, 0.6667, 0.16], ["Ga", 0.3333, 1.0, 0.16], ["Ga", 0.1667, 0.1667, 0.16], ["Ga", 0.3333, 0.5, 0.16], ["Ga", 0.5, 0.8333, 0.16], ["Ga", 0.5, 0.3333, 0.16], ["Ga", 0.6667, 0.6667, 0.16], ["Ga", 0.8333, 1.0, 0.16], ["Ga", 0.6667, 0.1667, 0.16], ["Ga", 0.8333, 0.5, 0.16], ["Ga", 0.0, 0.8333, 0.16], ["Ga", 1.0, 0.3333, 0.16], ["N", 0.0, 0.5, 0.1731], ["N", 0.1667, 0.8333, 0.1731], ["N", 0.0, 0.0, 0.1731], ["N", 0.1667, 0.3333, 0.1731], ["N", 0.3333, 0.6667, 0.1731], ["N", 0.3333, 0.1667, 0.1731], ["N", 0.5, 0.5, 0.1731], ["N", 0.6667, 0.8333, 0.1731], ["N", 0.5, 0.0, 0.1731], ["N", 0.6667, 0.3333, 0.1731], ["N", 0.8333, 0.6667, 0.1731], ["N", 0.8333, 0.1667, 0.1731], ["Ga", 0.0, 0.5, 0.2133], ["Ga", 0.1667, 0.8333, 0.2133], ["Ga", 0.0, 0.0, 0.2133], ["Ga", 0.1667, 0.3333, 0.2133], ["Ga", 0.3333, 0.6667, 0.2133], ["Ga", 0.3333, 0.1667, 0.2133], ["Ga", 0.5, 0.5, 0.2133], ["Ga", 0.6667, 0.8333, 0.2133], ["Ga", 0.5, 0.0, 0.2133], ["Ga", 0.6667, 0.3333, 0.2133], ["Ga", 0.8333, 0.6667, 0.2133], ["Ga", 0.8333, 0.1667, 0.2133], ["N", 0.1667, 0.6667, 0.2264], ["N", 0.3333, 1.0, 0.2264], ["N", 0.1667, 0.1667, 0.2264], ["N", 0.3333, 0.5, 0.2264], ["N", 0.5, 0.8333, 0.2264], ["N", 0.5, 0.3333, 0.2264], ["N", 0.6667, 0.6667, 0.2264], ["N", 0.8333, 1.0, 0.2264], ["N", 0.6667, 0.1667, 0.2264], ["N", 0.8333, 0.5, 0.2264], ["N", 0.0, 0.8333, 0.2264], ["N", 1.0, 0.3333, 0.2264], ["H", 0.3333, 1.0, 0.2474], ["H", 0.1667, 0.1667, 0.2474], ["H", 0.3333, 0.5, 0.2474], ["H", 0.5, 0.8333, 0.2474], ["H", 0.6667, 0.6667, 0.2474], ["H", 0.6667, 0.1667, 0.2474], ["H", 0.8333, 0.5, 0.2474], ["H", 0.0, 0.8333, 0.2474], ["H", 1.0, 0.3333, 0.2474], ["O", 0.4808, 0.2916, 0.7777], ["Y", 0.0419, 0.4887, 0.8204], ["Y", 0.594, 0.0387, 0.6403], ["O", 0.9913, 0.5021, 0.7756], ["Y", 0.5966, 0.6972, 0.7613], ["O", 0.7362, 0.8775, 0.7899], ["Y", 0.9509, 0.3027, 0.7563], ["O", 0.4956, 0.1055, 0.7215], ["O", 0.522, 0.1902, 0.6603], ["O", 0.9948, 0.7915, 0.8906], ["O", 0.6777, 0.5763, 0.7967], ["Y", 0.0478, 0.2244, 0.6978], ["O", 0.5933, 0.5148, 0.7366], ["N", 0.8198, 0.2342, 0.9585], ["Y", 0.0118, 0.7817, 0.9366], ["Y", 0.0785, 0.1807, 0.8195], ["O", 0.2786, 0.8986, 0.8546], ["Y", 0.492, 0.3674, 0.8196], ["Y", 0.2339, 0.1902, 0.9378], ["Y", 0.5854, 0.7207, 0.638], ["N", 0.1374, 0.4231, 0.7218], ["O", 0.9901, 0.9299, 0.8277], ["La", 0.9935, 0.9912, 0.7523], ["O", 0.1079, 0.7981, 0.6135], ["O", 0.0994, 0.2287, 0.6538], ["O", 0.7491, 0.6384, 0.6159], ["La", 0.2554, 0.9767, 0.7105], ["N", 0.8857, 0.023, 0.8944], ["N", 0.9125, 0.2469, 0.8235], ["La", 0.8586, 0.0405, 0.9423], ["N", 0.2921, 0.2914, 0.8444], ["La", 0.2327, 0.7115, 0.7644], ["Y", 0.0322, 0.5388, 0.7015], ["La", 0.7348, 0.4429, 0.7653], ["O", 0.3931, 0.6349, 0.7803], ["O", 0.187, 0.828, 0.9623], ["Y", 0.3449, 0.802, 0.9371], ["N", 0.1676, 0.1376, 0.7199], ["Y", 0.6743, 0.2463, 0.6964], ["Y", 0.1922, 0.9372, 0.814], ["O", 0.529, 0.761, 0.7234], ["Y", 0.6028, 0.189, 0.9438], ["O", 0.1688, 0.5538, 0.6653], ["O", 0.2203, 0.5791, 0.8513], ["La", 0.2981, 0.3335, 0.7489], ["O", 0.4959, 0.9897, 0.9615], ["O", 0.9299, 0.503, 0.8547], ["Y", 0.8986, 0.056, 0.6382], ["La", 0.5175, 0.6204, 0.9406], ["La", 0.643, 0.8894, 0.8816], ["O", 0.7021, 0.3341, 0.6137], ["N", 0.0942, 0.2163, 0.775], ["Y", 0.2379, 0.7105, 0.631], ["N", 0.4505, 0.7158, 0.906], ["N", 0.7874, 0.1498, 0.673], ["O", 0.4771, 0.939, 0.7906], ["Y", 0.4676, 0.0946, 0.7659], ["O", 0.1241, 0.2764, 0.9641], ["O", 0.1296, 0.6585, 0.9167], ["Y", 0.0489, 0.991, 0.8754], ["O", 0.84, 0.6457, 0.9604], ["O", 0.2178, 0.7312, 0.7142], ["N", 0.4876, 0.5303, 0.667], ["O", 0.4019, 0.2035, 0.962], ["Y", 0.3614, 0.6528, 0.695], ["O", 0.5104, 0.836, 0.6667], ["Y", 0.7152, 0.9303, 0.7019], ["O", 0.8463, 0.1887, 0.6138], ["N", 0.6711, 0.8334, 0.9575], ["O", 0.5832, 0.1467, 0.8998], ["Y", 0.8836, 0.3712, 0.6384], ["La", 0.1194, 0.446, 0.9374], ["Y", 0.6851, 0.6127, 0.6983], ["O", 0.7938, 0.8385, 0.6652], ["O", 0.7941, 0.8034, 0.7257], ["La", 0.7686, 0.2611, 0.8625], ["O", 0.5865, 0.2843, 0.8459], ["La", 0.3573, 0.5062, 0.8729], ["O", 0.1404, 0.8842, 0.6664], ["Y", 0.4038, 0.1131, 0.8703], ["O", 0.2431, 0.0886, 0.9002], ["N", 0.3114, 0.6198, 0.9612], ["Y", 0.9315, 0.7503, 0.644], ["Y", 0.5935, 0.404, 0.6407], ["O", 0.0145, 0.9815, 0.6148], ["O", 0.7119, 0.2154, 0.7724], ["N", 0.2743, 0.1557, 0.8341], ["Y", 0.7597, 0.7564, 0.8231], ["O", 0.8748, 0.1005, 0.7286], ["N", 0.4038, 0.9531, 0.6157], ["Y", 0.7132, 0.0641, 0.8028], ["O", 0.1739, 0.7261, 0.8098], ["O", 0.684, 0.9111, 0.6136], ["La", 0.4126, 0.7779, 0.8262], ["O", 0.0392, 0.9905, 0.9581], ["Y", 0.1087, 0.6914, 0.8737], ["La", 0.264, 0.0445, 0.633], ["O", 0.6178, 0.0135, 0.8437], ["N", 0.5729, 0.6983, 0.8487], ["O", 0.2827, 0.3926, 0.9171], ["N", 0.2211, 0.9404, 0.7631], ["O", 0.0411, 0.5197, 0.6132], ["N", 0.3866, 0.3197, 0.6102], ["Y", 0.2846, 0.4186, 0.6387], ["N", 0.8077, 0.516, 0.6694], ["O", 0.8378, 0.398, 0.7249], ["N", 0.3715, 0.6262, 0.6144]]}, "definitions": "The barrier for holes is the channel's valence edge less the insulator's, and that for electrons is the insulator's conduction edge less the channel's. By our own rule, the glass's valence edge passes over one filled level for every 20 anions, which in oxides usually puts it 0.2 to 0.7 eV under the highest, and with nitrogen can put it further. Its conduction edge passes over up to as many empty levels that are spread over fewer than ten atoms.", "run_times": ["r²SCAN and HSE06 on the channel's crystal (4 atoms): 11 s on 16 vCPUs (Intel Xeon).", "melt, quench and vibrations of the glass with PET-MAD, 6 runs (99 atoms): 1,028 to 2,848 s each on 4 vCPUs (AMD EPYC, Intel Xeon).", "r²SCAN relaxation of the glass in the DFT code, 6 runs (99 atoms): 327 to 787 s each on 16 vCPUs (AMD EPYC, Intel Xeon).", "levels of the glass in the DFT code, once with HSE06 and twice with dielectric-dependent PBE0, 6 runs (99 atoms): 274 to 554 s each on 16 vCPUs (AMD EPYC, Intel Xeon).", "melt and quench of the insulator on the channel with PET-MAD, 10 runs (275 atoms): 1,090 to 7,419 s each on 16 vCPUs (AMD EPYC).", "r²SCAN relaxation of the stack in the DFT code, 10 runs (365 atoms): 474 to 1,886 s each on 16 vCPUs (AMD EPYC, Intel Xeon)."]}